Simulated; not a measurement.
{"material": "amorphous In₉₀Sn₁₀ oxide", "nominal_atomic_percent": {"In": 35.29, "O": 60.78, "Sn": 3.92}, "how_its_cells_were_made": "The learned potential PET-MAD-S 1.6 cooled 6 melts of about 102 atoms (starting temperature 3300 to 3700 K) at 75 to 660 K/ps, with its pressure corrected to DFT's, to 45% of their starting temperature, and then to 300 K in a few ps. VASP, in r²SCAN+rVV10 without spin, then relaxed each glass's atoms and volume at 0 K. Springs kept the hot anions from pairing. So fast a quench leaves more disorder than a real glass has, and the composition may really crystallise or unmix.", "cell": "Number 5 of 6. One cell's values scatter about the glass's.", "atoms_in_the_cell": {"In": 36, "O": 62, "Sn": 4}, "structure": {"method": "A learned potential's quench, last relaxed in r²SCAN+rVV10 by our DFT code.", "cubic_cell_side_angstrom": 11.122, "positions_angstrom": {"In": [[10.15, 2.96, 7.81], [0.91, 4.4, 5.05], [10.73, 9.49, 9.05], [5.54, 0.55, 6.98], [6.86, 3.37, 8.12], [3.33, 9.13, 9.36], [6.27, 5.89, 10.97], [0.85, 4.49, 1.4], [7.51, 2.33, 0.45], [2.56, 2.07, 2.87], [8.36, 0.45, 8.98], [1.99, 1.21, 10.74], [3.01, 2.76, 7.62], [6.13, 8.4, 2.63], [5.17, 5.1, 2.8], [1.14, 7.99, 6.61], [2.23, 7.37, 3.66], [4.69, 3.92, 5.34], [3.05, 6.86, 0.69], [3.68, 10.2, 1.71], [5.41, 0.5, 10.32], [4.02, 3.56, 10.75], [10.05, 2.15, 2.78], [0.94, 0.37, 7.05], [9.16, 6.25, 7.94], [6.95, 8.93, 8.14], [8.18, 10.64, 1.88], [10.86, 10.3, 4.03], [8.41, 4.39, 5.33], [8.49, 5.56, 2.54], [5.77, 1.37, 3.09], [1.17, 5.88, 9.01], [8.96, 7.8, 0.03], [8.31, 0.65, 5.45], [9.4, 4.5, 10.75], [8.66, 8.22, 5.08]], "O": [[4.18, 6.43, 4.07], [6.59, 6.44, 1.91], [8.98, 6.33, 4.39], [6.34, 1.22, 5.05], [2.66, 7.31, 8.27], [10.67, 8.96, 5.61], [9.17, 3.85, 3.48], [0.49, 11.01, 10.43], [10.15, 0.17, 7.94], [4.4, 3.07, 3.27], [8.57, 10.08, 4.06], [2.63, 3.37, 5.61], [10.17, 1.15, 4.63], [8.56, 9.34, 9.51], [3.79, 0.4, 3.53], [2.9, 8.53, 5.37], [3.53, 1.96, 9.52], [7.86, 1.55, 2.4], [7.67, 5.03, 7.2], [0.97, 2.22, 7.98], [7.6, 0.33, 10.98], [2.36, 2.92, 0.84], [7.98, 8.63, 1.6], [6.56, 7.87, 4.57], [1.24, 6.4, 5.24], [5.09, 2.82, 7.04], [5.56, 4.61, 9.4], [0.87, 3.22, 3.27], [8.61, 2.78, 9.56], [10.47, 4.78, 8.98], [1.44, 0.0, 5.07], [5.22, 10.06, 8.84], [1.56, 5.65, 10.95], [1.92, 0.32, 1.66], [5.43, 7.63, 7.6], [6.43, 1.43, 8.79], [2.29, 8.74, 0.13], [8.09, 6.36, 9.91], [1.03, 8.99, 2.82], [10.79, 8.56, 10.96], [4.47, 5.16, 0.85], [9.88, 6.02, 1.04], [10.44, 3.11, 0.88], [3.35, 0.63, 6.88], [5.4, 2.11, 0.65], [2.9, 4.61, 8.77], [5.87, 10.5, 2.09], [1.53, 9.7, 8.01], [4.03, 8.24, 2.21], [7.57, 4.34, 0.74], [10.4, 4.41, 6.29], [5.08, 9.79, 5.77], [4.6, 7.17, 10.2], [6.46, 4.45, 4.34], [8.4, 2.44, 6.72], [8.32, 7.87, 7.05], [3.63, 10.81, 10.84], [10.96, 7.38, 8.24], [10.31, 10.99, 1.99], [4.42, 5.67, 6.48], [7.49, 10.74, 7.14], [2.1, 5.82, 2.36]], "Sn": [[4.34, 6.08, 8.42], [0.67, 9.85, 0.99], [3.33, 10.54, 5.25], [4.9, 7.56, 5.64]]}}, "density": {"method": "The volume that VASP's r²SCAN+rVV10 gave after the learned potential's quench.", "known_error": "It was 4% from the measured density (root mean square) in 45 oxide glasses and dense films.", "g_per_cm3": 6.76}, "thermal_conductivity": {"method": "Calculated by the harmonic theory of Allen and Feldman, in r²SCAN+rVV10 without spin, by our plane-wave PAW DFT code. That relaxed the cell's atoms again at its volume, to 0.003 eV/Å, and found its force constants by perturbation theory, at 500 eV and Γ. They were interpolated to 4×4×4 wavevectors, with the long-ranged forces of the Born charges. A mode's diffusivity sums its couplings to the others by the heat flux, and we gave that sum's delta function a Gaussian's standard deviation of 0.95 meV, which is four spacings of the lower half of the modes. The modes have Bose–Einstein statistics, and the structure is frozen at every temperature. Anharmonicity, the long free paths of sound waves, any electrons' heat and a film's interfaces are left out.", "known_error": "It usually reads low, and it failed its check on films. For about 55 bulk oxide glasses at room temperature, it gave a median 0.8 of the measured value, and 0.65 to 1.1 for eight in ten. About a quarter of those were measured as diffusivities, which we multiplied by our own heat capacities. For 19 oxide and nitride films the median was 0.8 too, but that range was 0.5 to 1.6, and it predicted the changes between one laboratory's films no better than assuming none. In–Zn and In–Ga–Zn oxides read 0.45 to 0.75, and no oxide of Hf or Zr could be checked. Other temperatures are nearly unchecked, and the cold values can be much lower still, as Si₃N₄'s was at 100 K.", "at_300_k_w_per_m_k": 0.794, "along_x_y_and_z_at_300_k_w_per_m_k": [0.815, 0.786, 0.782], "by_temperature_w_per_m_k": {"100 K": 0.455, "150 K": 0.594, "200 K": 0.688, "250 K": 0.751, "300 K": 0.794, "400 K": 0.845, "500 K": 0.872, "600 K": 0.888}}, "dielectric_response": {"method": "Perturbation theory in r²SCAN+rVV10 by our DFT code, on a shifted 2×2×2 mesh, with the ions' part from the harmonic modes at Γ. One soft mode can dominate that part in a cell.", "known_error": "These weren't themselves checked against measurements. In 356 oxide cells both constants were a median 2% above those of a method in VASP, whose static constant erred by about 25% against measured oxides. That one was 1.6 to 1.8 times too high for five of nine films with much La or Zr, and only 0.4 to 0.6 of the four highest measured constants, those of Nb₂O₅, SrTa₂O₆, LaLuO₃ and a bismuth borate.", "electronic_dielectric_constant": 4.56, "static_dielectric_constant": 16.4, "mean_born_charges_e": {"In": 3.26, "O": -2.15, "Sn": 3.92}}, "notes_on_the_results": {"remarks": ["4 of the 6 melts showed Bragg peaks at first, and ended amorphous only when cooled again, faster."]}, "run_times": ["r²SCAN+rVV10 relaxation, perturbation theory with a field and Allen–Feldman sums in our DFT code (102 atoms): 700 s on 16 vCPUs (AMD EPYC)."]}